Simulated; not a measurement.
{"formula": "SiO2", "space_group": "P-1", "property": "effective masses", "method": {"name": "r²SCAN without spin–orbit coupling or phonons, as the bare bands' conductivity masses, averaged over each edge's carriers at 300 K", "program": "The DFT code and BoltzTraP2 26.3.1", "known_error": "We have no test on bands as narrow as its holes', whose masses depend strongly on the functional, and whose real carriers often hop as small polarons, while in our tests the electrons' masses of 12 semiconductors were 8% off HSE06's."}, "notes": ["A carrier's mass is the harmonic mean over directions.", "The distance to the next band is the least at one k-point, among the states within 0.1 eV of the edge.", "A density-of-states mass gives the effective density of states at 300 K, and can lie under the conductivity mass where a band isn't parabolic.", "Values are capped at 50 mₑ. A heavier mass is only rough, and the interpolation's noise can make it far too light.", "Coordinates of k are in the reciprocal axes of the conventional cell.", "The remaining notes are on the crystal's structure and ground state.", "The gap in r²SCAN is typically 20 to 30% too narrow, by our tests."], "caution": "The crystal's structure or ground state is in some doubt; see the notes after the results.", "structure": {"cell": {"a": 7.376, "b": 11.418, "c": 11.572, "alpha": 104.87, "beta": 94.34, "gamma": 96.11}, "sites": [["Si", "2i", 0.0429, 0.2385, 0.0688], ["Si", "2i", 0.0793, 0.5355, 0.7413], ["Si", "2i", 0.2206, 0.4109, 0.9296], ["Si", "2i", 0.3007, 0.5585, 0.377], ["Si", "2i", 0.3331, 0.8654, 0.0569], ["Si", "2i", 0.3776, 0.6364, 0.1415], ["Si", "2i", 0.4065, 0.1435, 0.1447], ["Si", "2i", 0.4338, 0.6403, 0.6412], ["O", "2i", 0.0202, 0.6582, 0.8247], ["O", "2i", 0.0807, 0.5253, 0.367], ["O", "2i", 0.1051, 0.4373, 0.8176], ["O", "2i", 0.1145, 0.297, 0.9651], ["O", "2i", 0.1317, 0.8631, 0.9896], ["O", "2i", 0.2016, 0.1761, 0.1239], ["O", "2i", 0.2419, 0.5303, 0.0435], ["O", "2i", 0.2685, 0.5681, 0.6892], ["O", "2i", 0.3265, 0.7689, 0.1369], ["O", "2i", 0.3573, 0.624, 0.275], ["O", "2i", 0.3717, 0.6497, 0.5076], ["O", "2i", 0.3911, 0.4332, 0.3598], ["O", "2i", 0.3989, 0.0012, 0.142], ["O", "2i", 0.4167, 0.3772, 0.8908], ["O", "2i", 0.4772, 0.8272, 0.9597], ["O", "2i", 0.4922, 0.7766, 0.7267]], "relaxed_in": "r²SCAN", "starting_structure": "a calculated one from the Materials Project"}, "values": {"electron_mass_mₑ": 0.67, "electron_masses_by_direction_mₑ": {"along a": 0.6, "at 4° from [01−1]": 0.69, "at 8° from [011]": 0.74}, "electron_density_of_states_mass_mₑ": 0.66, "effective_density_of_conduction_states_at_300_K_per_cm3": 1.3e+19, "conduction_bottom_at": "Γ", "distance_to_the_next_conduction_band_eV": 1.0, "hole_mass_mₑ": 9.6, "hole_masses_by_direction_mₑ": {"at 11° from a": 3.8, "at 16° from c": 25, "at 6° from the normal to the ac plane": "over 50"}, "hole_density_of_states_mass_mₑ": 7.3, "effective_density_of_valence_states_at_300_K_per_cm3": 4.9e+20, "valence_top_at": "zone-boundary point k = (0, 0, 0.5)", "distance_to_the_next_valence_band_eV": 0.0}, "measured": ["Measured on SiO2 (amorphous): electron mass 0.5 m_e (film, tunnelling effective mass, thermally grown thin oxide, Fowler-Nordheim tunnelling)."], "ground_state": {"method": "r²SCAN", "program": "dft", "energy_above_hull_meV_per_atom": 19, "magnetic_order": "none"}, "notes_on_the_results": {"notes": ["Holes, whose edge lies at the zone-boundary point k = (0, 0, 0.5): 3.80 mₑ at 11° from a, 24.7 at 16° from c and 120 at 6° from the normal to the ac plane, with a harmonic mean of 9.61. Their density-of-states mass, with all bands and valleys, is 7.27 mₑ. At the edge's own wavevector, the next band lies 0.08 eV lower. Among the states within 0.1 eV of the edge, that vertical distance falls to zero.", "The remaining notes are on the crystal's structure and ground state.", "The crystal lies 19 meV per atom above another structure of this formula, a measured one (COD 9005017) in space group P3_221."]}, "run_times": {"this_property": ["r²SCAN single point with band energies, 5 runs (48 atoms, 12 k-points): from 27 s (bands at 37 k-points) to 1.9 min (bands at 238 k-points) on 16 vCPUs (AMD EPYC), summing to 6.9 min.", "BoltzTraP2, band interpolation and Boltzmann transport (48 atoms, 15 bands, 497 irreducible k-points): 5 s on 4 vCPUs (AMD EPYC).", "Together these used 1.8 vCPU-hours."]}}